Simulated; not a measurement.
{"formula": "BaAu4Bi", "space_group": "F-43m", "property": "Mössbauer parameters", "of": {"nucleus": "197Au"}, "method": {"name": "r²SCAN", "program": "dft", "known_error": "Those of linear gold(I) were 11 to 38% too small, and those of square-planar gold(III) up to 1.9 mm/s off, most of all where the measured one is near zero."}, "notes": ["Spin–orbit coupling is left out, which can move the gradients at and beside Au and Bi. In our tests it moved some heavy elements' by next to nothing, and Bi's in Bi₂Se₃ by over half."], "structure": {"cell": {"a": 8.215}, "sites": [["Ba", "4a", 0, 0, 0], ["Au", "16e", 0.625, 0.625, 0.625], ["Bi", "4c", 0.25, 0.25, 0.25]], "relaxed_in": "r²SCAN", "starting_structure": "a calculated one from the Alexandria database"}, "values": {"sites": {"Au": {"isomer_shift_mm_per_s": null, "quadrupole_splitting_mm_per_s": -2.29, "Vzz_1e21_V_per_m2": -21.6, "asymmetry": 0, "Vzz_axis": "along ⟨111⟩"}}}, "ground_state": {"method": "r²SCAN", "program": "dft", "energy_above_hull_meV_per_atom": 81, "magnetic_order": "none"}, "notes_on_the_results": {"notes": ["The parameters are for atoms at rest. Velocities are for the γ ray of 77.3 keV. The splitting has the sign of eQVzz, for the ground level's tabulated quadrupole moment Q of +547 mb (Stone, IAEA, INDC(NDS)-0833, 2021).", "At Au the isomer shift comes out as +1.11 mm/s.", "By Löwdin's projections in the DFT code, Au's d orbitals hold 9.74 electrons, and dxy + dx²−y² − (dxz + dyz)/2 − dz² is +0.02, with z along the axis of Vzz. These counts move charge from anions to cations, so they compare only between sites with like neighbours, and to about 0.03 electron. A positive imbalance makes Vzz more positive, but uneven p orbitals, which aren't counted, often outweigh it.", "The isomer shift is against a source in Pt, from the density at the nucleus by a straight line that is fitted to the measured shifts of 12 sites. It misses those by nearly a fifth of their range, so the shift isn't given as a value.", "The remaining notes are on the crystal's structure and ground state.", "Spin–orbit coupling takes the ground state's density of states at the Fermi level from 0.31 to 0.44 per eV per atom."]}, "run_times": {"this_property": ["r²SCAN single point with electric field gradients (6 atoms, 14×14×14 k-mesh): 31 s on 4 vCPUs (Intel Xeon).", "r²SCAN single point with electric field gradients on a coarser k-mesh as a check (6 atoms, 11×11×11 k-mesh): 24 s on 4 vCPUs (Intel Xeon).", "r²SCAN single point (6 atoms, 9×9×9 k-mesh): 16 s on 4 vCPUs (AMD EPYC).", "Together these used 4.7 vCPU-minutes."]}}